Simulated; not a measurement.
{"formula": "La2MgPtO6", "space_group": "P2_1/c", "property": "Bader charges", "method": {"name": "r²SCAN, with Bader's analysis of the density", "program": "our DFT code", "known_error": "In our tests on over 100 crystals, our DFT code's and VASP's mean charges of an element differed by 0.01 e in the median, and by about 0.3 e at most, in perchlorates, where our DFT code's match a calculation with all the electrons."}, "notes": ["A Bader charge is not an oxidation state: in a salt it's usually smaller, and in an alloy it also counts how the atoms share the space.", "Our own script averages the atoms' charges, and gives any maximum of the density on a bond between two like atoms of a non-metal or metalloid to those atoms.", "The values leave out spin–orbit coupling.", "The remaining notes are on the crystal's structure and ground state.", "In our tests on compounds of Rh, Ir, Pd, Pt or Au with oxygen or a halogen, the gap in r²SCAN was typically 30 to 50% narrower than HSE06's, which may itself be too wide."], "structure": {"cell": {"a": 5.589, "b": 5.642, "c": 9.692, "beta": 125.23}, "sites": [["La", "4e", 0.2589, 0.0414, 0.7498], ["Mg", "2a", 0, 0, 0], ["Pt", "2d", 0.5, 0, 0.5], ["O", "4e", 0.1695, 0.0188, 0.2519], ["O", "4e", 0.2567, 0.7087, 0.0442], ["O", "4e", 0.3372, 0.2129, 0.0445]], "relaxed_in": "r²SCAN", "starting_structure": "a calculated one from the Open Quantum Materials Database"}, "values": {"mean_charges_e": {"La": 2.16, "Mg": 1.76, "Pt": 1.55, "O": -1.27}, "mean_basin_volumes_Å3": {"La": 17.6, "Mg": 4.4, "Pt": 12.0, "O": 12.2}}, "ground_state": {"method": "r²SCAN", "program": "our DFT code", "energy_above_hull_meV_per_atom": 0, "magnetic_order": "none"}, "run_times": {"this_property": ["Our DFT code, r²SCAN single point with Bader charges (20 atoms, 150 k-points): 12 s on 16 vCPUs (AMD EPYC)."]}}